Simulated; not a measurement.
{"formula": "Ca8PdAg2", "space_group": "C2/m", "property": "optical response and colour of a metal", "method": {"name": "r²SCAN", "program": "dft", "known_error": "In our tests on 21 metals, its reflectance near 633 nm missed the measured one by 4 percentage points in the median, but by 19 to 28 in copper, TiN and AuAl₂, and in an earlier test by 38 in VN."}, "notes": ["The spectrum is that of independent particles, without local fields or spin–orbit coupling. The free electrons' damping isn't calculated, but taken as 0.1 eV. The transitions between bands are smeared by 0.1 eV, and their lifetimes, which would smooth peaks and dips, are left out.", "A reflectance is a flat surface's at normal incidence, and the colour is that of its mirror reflection in daylight. They and ε are means over polarisations. The film is free-standing and has that mean ε, and the sunlight is AM1.5G. The sphere is far smaller than the wavelength, and a value for a range is a mean over photon energy.", "The lowest plasmon is taken as the first energy at which ε₁ rises through zero with an ε₂ under 2, or under 5 if that zero is sharp. The strongest peak of energy loss can lie far higher. Over 8 eV ε₁ often grazes zero, so the plasmon can be many eV wide, and another zero could have counted. Its energy hasn't been tested against measurement."], "structure": {"cell": {"a": 19.052, "b": 5.205, "c": 7.244, "beta": 106.3}, "sites": [["Ca", "4i", 0.0902, 0, 0.4282], ["Ca", "4i", 0.1607, 0, 0.9666], ["Ca", "4i", 0.291, 0, 0.6828], ["Ca", "4i", 0.4681, 0, 0.1982], ["Pd", "2a", 0, 0, 0], ["Ag", "4i", 0.3146, 0, 0.2822]], "relaxed_in": "r²SCAN", "starting_structure": "a calculated one from the Alexandria database"}, "values": {"unscreened_plasma_energy_of_free_electrons_eV": 3.29, "least_unscreened_plasma_energy_over_polarisations_eV": 3.12, "polarisation_of_plasmon_and_onset": "none, as they are those of the mean ε", "lowest_plasmon_eV": 9.52, "interband_onset_eV": null, "reflectance_percent": {"450 nm": 50, "550 nm": 66, "633 nm": 68, "650 nm": 69}, "permittivity_at_633_nm": {"ε1": -8.4, "ε2": 6.9}, "interband_ε2": {"0.5 eV": 68, "0.75 eV": 39, "1 eV": 21, "1.25 eV": 15, "1.5 eV": 12, "2 eV": 6.4, "3 eV": 3.6, "5 eV": 3.6}, "plasmonic_quality_−ε1/ε2_at_633_nm": 1.2, "colour_CIELAB": {"L*": 85, "a*": -3, "b*": 13, "C*": 13}, "sunlight_absorbed_by_an_opaque_piece_percent": 32, "daylight_through_a_10_nm_film_percent": 54, "width_of_hyperbolic_range_eV": 0.0, "absorption_of_a_small_sphere_in_water_um2_per_um3": {"400 to 700 nm": 54, "700 to 1350 nm": 6.8}, "mean_interband_ε2_from_800_to_2500_nm": 27}, "ground_state": {"method": "r²SCAN", "program": "dft", "energy_above_hull_meV_per_atom": 62, "magnetic_order": "none"}, "notes_on_the_results": {"notes": ["The free electrons' plasma energy is 3.29 eV (3.4 along b, 3.3 at 47° from c and 3.1 at 31° from a). The mean ε₁ first rises through zero at 4.13 eV, but with an ε₂ of 2.6 that is too damped to count as a plasmon. With such a loss a zero counts only if its width is under a fifth of its energy, and this one's width is more than that energy. The lowest zero that is sharp, or has little loss, is the plasmon at 9.52 eV.", "Up to 8 eV, the mean ε₂ of the transitions between bands has a local peak of 3.8 at 5.2 eV. It is already over 1 at 0.3 eV, the lowest energy that is looked at, so no onset is given. A clear window, in which it stays under 1 just above the plasmon, is looked for only where the plasmon lies under 5 eV.", "At 633 nm, depending on the polarisation, the reflectance runs from 63 to 71%, a contrast of 9 points by the unrounded values.", "Between 0.5 and 5 eV, a small sphere of it in water absorbs with its most prominent peak at 2.68 eV, where its cross-section for each volume is 91 μm² per μm³ and ε is −3.4 + 2.9i for the polarisation that absorbs most. The sphere's plasmon needs ε₁ near −3.5 and a small ε₂.", "From 4.08 eV to 4.55 eV, ε₁ is negative for one polarisation and positive for another, and that is the widest of several such stretches. But to count as hyperbolic it has to be larger in size than ε₂ in both, and no such range is 0.05 eV wide. Within that stretch it comes nearest at 4.24 eV, where ε is −0.20 + 2.9i nearly perpendicular to the ab plane and 0.39 + 2.3i at 9° from a."]}, "run_times": {"this_property": ["r²SCAN single point with independent-particle optics (11 atoms, 200 k-points, 100-point k-mesh for the optics, 208 bands, k·p interpolation between the k-points): 55 s on 16 vCPUs (AMD EPYC)."]}}